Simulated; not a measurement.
{"formula": "Zr2CoRu", "space_group": "Fm-3m", "property": "orbital make-up of the electronic states", "method": {"name": "r²SCAN, with Löwdin's projections of the states", "program": "our DFT code", "known_error": "In our tests on 61 crystals, our DFT code and VASP agreed within 0.05 eV on a centre and 1 point on a share nine times in ten, but another choice of orbitals often changes a share by 10 to 60% of itself, and typically moves a centre by 0.1 eV, or by 0.3 for an early metal's d and 0.7 for a metal's p."}, "notes": ["Our DFT code projects the states on free atoms' orbitals, made orthogonal by Löwdin's method, and our own script averages over energy, so counts and shares are approximate.", "A shell's centre is the mean energy of the middle 80% of its filled states, over all its element's atoms, and its marks are the means around their 10% and 90% points. Its count includes its share of the bonds, so a formally empty shell has one too.", "Energies are from the Fermi level, and states are counted down to −12 eV, or −17 for Zr 4d. A shell may have gaps between its marks, so its centre is a mean and needn't be a level. Weight in a distant band can pull a mark far out, and the centre too.", "Densities of states are of both spins, and are converged to about 5%, except beside narrow peaks and in dips. Those at the Fermi level are averaged over about 0.1 eV, so beside a steep edge they take in its tail.", "The rest of the states lies in shells that aren't named, such as most elements' outer s, or in no orbital, as between the atoms. Most metals' empty p shells aren't projected on, so their neighbours' counts and shares take in part of that weight.", "The remaining notes are on the crystal's structure and ground state.", "r²SCAN puts the magnetic metals Cr, Fe and Co too low in energy beside many of their compounds, so one that has been made can seem unstable, most of all where that element is among its competing phases.", "r²SCAN can give a metal moments that are too large, or that the real one lacks, and can choose the wrong order."], "values": {"filled_shells": {"Zr 4d": {"electrons_per_atom": 3.0, "centre_eV": -2.57, "lower_mark_eV": -4.3, "upper_mark_eV": -0.7}, "Co 3d": {"electrons_per_atom": 7.8, "centre_eV": -2.33, "lower_mark_eV": -3.8, "upper_mark_eV": -1.2}, "Ru 4d": {"electrons_per_atom": 7.4, "centre_eV": -2.73, "lower_mark_eV": -4.0, "upper_mark_eV": -1.5}}, "states_at_the_fermi_level_per_eV_per_atom": 0.41, "mean_states_per_eV_per_atom_in_ranges_from_the_fermi_level": {"−1.5 to 0 eV": 0.74, "−0.3 to 0 eV": 0.47, "0 to 0.3 eV": 0.46, "0 to 1.5 eV": 0.91}, "shares_at_the_fermi_level_percent": {"Zr 4d": 56, "Co 3d": 11, "Ru 4d": 11, "the rest": 21}, "states_at_the_fermi_level_per_eV_per_atom_of_its_element": {"Zr 4d": 0.46, "Co 3d": 0.18, "Ru 4d": 0.18}}, "structure": {"cell": {"a": 6.481}, "sites": [["Zr", "8c", 0.25, 0.25, 0.25], ["Co", "4a", 0, 0, 0], ["Ru", "4b", 0.5, 0.5, 0.5]], "relaxed_in": "r²SCAN", "starting_structure": "a calculated one from the Alexandria database"}, "ground_state": {"method": "r²SCAN", "program": "our DFT code", "energy_above_hull_meV_per_atom": 25, "magnetic_order": "ferromagnetic"}, "notes_on_the_results": {"notes": ["Within 1.5 eV of the Fermi level the density of states, per eV and atom and averaged over about 0.1 eV, is highest (1.77) at +1.35 eV. Within 1.5 eV of the Fermi level it is lowest (0.40) at +0.05 eV."]}, "run_times": {"this_property": ["Our DFT code, r²SCAN single point with density of states (4 atoms, 10×10×10 k-mesh, 18×18×18 k-mesh for the density of states, spin-polarised): 46 s on 4 vCPUs (Intel Xeon)."]}}